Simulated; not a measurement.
{"formula": "Ca2IrGa7", "space_group": "P-4m2", "property": "electric field gradients and quadrupole couplings", "method": {"name": "r²SCAN", "program": "dft", "known_error": "These runs use's own PAW data, which differ from the ground state's."}, "notes": ["The gradients are for atoms at rest. Vzz is the tensor's principal value of largest size. A coupling is the size of eQVzz/h, for the isotope's tabulated quadrupole moment Q (Stone, IAEA, INDC(NDS)-0833, 2021). A site's number counts its element's sites in the structure's order.", "Spin–orbit coupling is left out, which can move the gradients at and beside Ir. In our tests it moved some heavy elements' by next to nothing, and Bi's in Bi₂Se₃ by over half."], "caution": "Some of these results are doubtful; see the notes after them.", "values": {"sites": {"Ca": {"Vzz_1e21_V_per_m2": -0.81, "asymmetry": 0.08, "isotope": "43Ca", "quadrupole_coupling_size_MHz": 0.802, "highest_NQR_line_MHz": 0.172}, "Ir": {"Vzz_1e21_V_per_m2": -20.4, "asymmetry": 0.0, "Vzz_axis": "along c", "isotope": "191Ir", "quadrupole_coupling_size_MHz": 403, "highest_NQR_line_MHz": 202}, "Ga1": {"Vzz_1e21_V_per_m2": -1.42, "asymmetry": 0.0, "isotope": "69Ga", "quadrupole_coupling_size_MHz": 5.89, "highest_NQR_line_MHz": 2.94}, "Ga2": {"Vzz_1e21_V_per_m2": -4.33, "asymmetry": 0.0, "isotope": "69Ga", "quadrupole_coupling_size_MHz": 17.9, "highest_NQR_line_MHz": 8.94}, "Ga3": {"Vzz_1e21_V_per_m2": -4.73, "asymmetry": 0.0, "isotope": "69Ga", "quadrupole_coupling_size_MHz": 19.6, "highest_NQR_line_MHz": 9.78}, "Ga4": {"Vzz_1e21_V_per_m2": -3.49, "asymmetry": 0.02, "isotope": "69Ga", "quadrupole_coupling_size_MHz": 14.4, "highest_NQR_line_MHz": 7.22}, "Ga5": {"Vzz_1e21_V_per_m2": -5.46, "asymmetry": 0.78, "isotope": "69Ga", "quadrupole_coupling_size_MHz": 22.6, "highest_NQR_line_MHz": 12.4}}}, "structure": {"cell": {"a": 4.143, "c": 11}, "sites": [["Ca", "2g", 0, 0.5, 0.2406], ["Ir", "1a", 0, 0, 0], ["Ga", "1b", 0.5, 0.5, 0], ["Ga", "1c", 0.5, 0.5, 0.5], ["Ga", "1d", 0, 0, 0.5], ["Ga", "2g", 0, 0.5, 0.6411], ["Ga", "2g", 0, 0.5, 0.8676]], "relaxed_in": "r²SCAN", "starting_structure": "a calculated one from the Alexandria database"}, "ground_state": {"method": "r²SCAN", "program": "dft", "energy_above_hull_meV_per_atom": 94, "magnetic_order": "none"}, "notes_on_the_results": {"notes": ["By Löwdin's projections in the DFT code, Ir's d orbitals hold 8.13 electrons, and dxy + dx²−y² − (dxz + dyz)/2 − dz² is −0.02, with z along the axis of Vzz. These counts move charge from anions to cations, so they compare only between sites with like neighbours, and to about 0.03 electron. A positive imbalance makes Vzz more positive, but uneven p orbitals, which aren't counted, often outweigh it.", "The gradient at Ir is less sure than the known error says.", "At Ca, Ga1, Ga2, Ga3, Ga4 and Ga5, a coarser mesh of k-points may change the gradient by up to a quarter, or by 0.04 × 10²¹ V/m² where it is small."]}, "run_times": {"this_property": ["r²SCAN single point with electric field gradients (10 atoms, 2,000 k-points): 2.0 min on 4 vCPUs (Intel Xeon).", "r²SCAN single point with electric field gradients on a coarser k-mesh as a check (10 atoms, 968 k-points): 1.7 min on 4 vCPUs (Intel Xeon).", "r²SCAN single point (10 atoms, 432 k-points): 43 s on 4 vCPUs (Intel Xeon).", "Together these used 18 vCPU-minutes."]}}